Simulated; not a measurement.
{"guest": "F", "face": "Ru(10-11)", "about": "F on the face and between the atoms under it. That bears on whether it gathers at the face of a growing film of Ru, or is buried in it. The face was cut from the crystal with a = 2.71, c = 4.28 Å.", "coverage": "1 F atom in the cell, or 1.5 on each nm²", "method": "Plane-wave PAW DFT in VASP 6.6.1, with its usual datasets at 450 eV. rev-vdW-DF2 made the structures, from the proposals of the learned potential PET-MAD. RPBE, BEEF-vdW and r²SCAN+rVV10 are single points on those, with all lengths scaled to each one's own lattice. The face is an ideal one, in a small cell with no other defect, and energies are electronic unless they say otherwise. The slab is Ru60, 10.5 Å thick with its lowest 20 atoms held, in a cell of 0.66 nm² by 24.1 Å. Its k-mesh is 3×3 for structures and 4×4 shifted for energies, which are extrapolated from a Gaussian smearing of 0.2 eV, and have a dipole correction. The slab's runs have no spin, and each state was tested for a magnet from one start in rev-vdW-DF2. Against rev-vdW-DF2's, lengths are +0.9% in RPBE, +0.8% in BEEF-vdW, -0.3% in r²SCAN+rVV10. A depth is measured from the surface that a ball of radius 4 Å traces as it rolls over the film's nuclei. An atom is on the face where that is negative, shallow down to 2.15 Å, and deep from there to 4.3 Å.", "search": "PET-MAD relaxed 199 starts of the atom, on the face and under it, and found 18 minima that leave the other atoms on their sites. DFT relaxed the lowest few of each zone, and also started in up to three shallow holes where PET-MAD has no minimum. A zone's state is the lowest that ended there. Any structure in which whole planes of the film had slid was set aside, even if lower, since these values are for the unfaulted film. PET-MAD then tried 42 bands between near minima, and 48 pushes of the atom. A top is the highest saddle that DFT converged on the lowest route that was found between two states, and was followed down on both sides. A route may begin at any site on the face whose depth is less than −0.8 Å, since moves along the face are taken to be easier. A lower state or route may exist, and a hop this near the face needn't have the bulk's barrier.", "known_errors": ["Our check against measurements, mostly quoted ones, had only lone atoms in pure metals, with no halogen and only two on a lattice site. It added the interstitials' zero-point energies. For the deepest H's energy against the enthalpy of solution in the bulk, in 14 cases (H), rev-vdW-DF2 was off by a mean 0.11 eV (24% of their mean size), and by 21% in the changes between them, which met our mark. The first figure is 42% in RPBE, 52% in BEEF-vdW and 23% in r²SCAN+rVV10. For the face's state against the deepest, beside the enthalpy of segregation, in 15 cases (C, S, Si and H), rev-vdW-DF2 was off by a mean 0.29 eV (23% of their mean size), and by 56% in the changes between them, which missed our mark. The first figure is 25% in RPBE, 25% in BEEF-vdW and 30% in r²SCAN+rVV10. Those on a lattice site were off by 0.70 eV (50%) and 0.75 eV (79%), against measurements that we had marked beforehand as weak.", "For the barriers against measured ones, most of which are of diffusion in the bulk and were set beside the inner hop's, in 15 cases (C, H, N and O), rev-vdW-DF2 was off by a mean 0.24 eV (18% of their mean size), and by 34% in the changes between them, which missed our mark. The first figure is 17% in RPBE, 19% in BEEF-vdW and 19% in r²SCAN+rVV10.", "In random samples, the differences between a case's states and tops moved by a mean 0.01 eV (1% of their mean size) and at most 0.10 eV, in 174 cases, with two more k-points each way in rev-vdW-DF2. Lone atoms' formation energies then moved by a mean 0.01 eV (1% of their mean size) and at most 0.14 eV, in 171 cases. The Bader charges' grid wasn't tested.", "Our DFT code, a second code with its own datasets, differed on the energies between states and tops by a mean 0.02 eV (1% of their mean size) and at most 0.14 eV, in 122 cases, and in r²SCAN+rVV10 by a mean 0.02 eV (1% of their mean size) and at most 0.15 eV, in 122 cases. It didn't repeat the formation energies.", "On lattice sites, a larger slab moved those differences in rev-vdW-DF2 by a mean 0.11 eV (13% of their mean size) and at most 0.53 eV, in 18 cases, and the formation energies by a mean 0.09 eV (5% of their mean size) and at most 0.59 eV, in 20 cases.", "Between the atoms, a larger slab moved those differences in rev-vdW-DF2 by a mean 0.08 eV (4% of their mean size) and at most 0.37 eV, in 9 cases, and the formation energies by a mean 0.05 eV (4% of their mean size) and at most 0.20 eV, in 9 cases.", "With three times the starts, on the same potential, 1 of 119 states and 1 of 15 tops were new or over 0.05 eV lower."], "states": {"on the face": {"formation_energy_eV": {"from": "HF less ½ H2, in the gas", "rev-vdW-DF2": -0.6, "RPBE": -0.29, "BEEF-vdW": -0.53, "r²SCAN+rVV10": -0.77, "range": "0.48 eV, 88% of their mean size", "signs": "agree"}, "in_rev-vdW-DF2": {"depth_Å": -1.91, "height_over_the_clean_face's_outermost_atoms_Å": 1.52, "nearest_neighbours_Å": {"Ru": [2.21, 2.25, 2.26]}, "bader_charge_e": -0.63, "largest_move_of_a_film_atom_Å": 0.04, "strain_energy_of_the_film_without_its_guests_on_the_structures_mesh_eV": 0.04, "wavenumbers_cm-1": "111 138 360", "it_and_its_neighbours_Å": "F 0.00 0.00 1.52; Ru -0.75 -1.05 -0.27; Ru 1.67 -0.04 0.01; Ru -0.57 1.58 0.01"}}, "shallow": {"formation_energy_eV": {"from": "HF less ½ H2, in the gas", "rev-vdW-DF2": 6.05, "RPBE": 6.36, "BEEF-vdW": 5.97, "r²SCAN+rVV10": 5.98, "range": "0.39 eV, 6% of their mean size", "signs": "agree"}, "energy_over_that_on_the_face_eV": {"rev-vdW-DF2": 6.65, "RPBE": 6.65, "BEEF-vdW": 6.5, "r²SCAN+rVV10": 6.74, "range": "0.24 eV, 4% of their mean size", "signs": "agree"}, "in_rev-vdW-DF2": {"depth_Å": 2.13, "height_over_the_clean_face's_outermost_atoms_Å": -2.46, "nearest_neighbours_Å": {"Ru": [1.93, 1.97, 1.97]}, "bader_charge_e": -0.69, "largest_move_of_a_film_atom_Å": 0.35, "strain_energy_of_the_film_without_its_guests_on_the_structures_mesh_eV": 2.65, "wavenumbers_cm-1": "267 518 586", "it_and_its_neighbours_Å": "F 0.00 0.00 -2.46; Ru 0.26 0.36 -4.34; Ru -1.83 0.19 -1.76; Ru 0.76 -1.67 -1.76"}}, "deep": {"formation_energy_eV": {"from": "HF less ½ H2, in the gas", "rev-vdW-DF2": 5.66, "RPBE": 5.98, "BEEF-vdW": 5.64, "r²SCAN+rVV10": 5.52, "range": "0.46 eV, 8% of their mean size", "signs": "agree"}, "energy_over_that_on_the_face_eV": {"rev-vdW-DF2": 6.26, "RPBE": 6.26, "BEEF-vdW": 6.17, "r²SCAN+rVV10": 6.28, "range": "0.11 eV, 2% of their mean size", "signs": "agree"}, "in_rev-vdW-DF2": {"depth_Å": 2.94, "height_over_the_clean_face's_outermost_atoms_Å": -3.42, "nearest_neighbours_Å": {"Ru": [1.96, 2.01, 2.01, 2.01]}, "bader_charge_e": -0.67, "largest_move_of_a_film_atom_Å": 0.55, "strain_energy_of_the_film_without_its_guests_on_the_structures_mesh_eV": 2.95, "wavenumbers_cm-1": "440 462 566", "it_and_its_neighbours_Å": "F 0.00 0.00 -3.42; Ru -0.94 -1.31 -4.53; Ru -0.08 -0.11 -1.41; Ru 1.92 0.02 -4.02; Ru -0.59 1.82 -4.02"}}}, "barriers": {"rates": "By transition-state theory for one atom, at kT/h over the highest in free energy of the top and the two states, with no tunnelling or count of equivalent paths. Only that atom vibrates, harmonically and as in rev-vdW-DF2, with modes under 50 cm⁻¹ raised to that. At a top it has the two modes across its own motion.", "°C": [200, 300, 400], "from the face to the shallow state": "Unknown, which doesn't show that it's high. The search hadn't ended after 129 DFT calculations.", "from the shallow state to the deep state": {"route": "PET-MAD's route has 4 saddles, of which DFT tried the highest 4. DFT tried the tops of 2 routes.", "inward": {"no_single_barrier_or_rate": "In rev-vdW-DF2 on the structures' mesh, the route passes a minimum 0.86 eV under this state, at a depth of 2.3 Å, from which it has to climb 1.04 eV. That minimum would hold the atom, and the top's height wouldn't give the time that this way takes.", "top_over_this_state_eV": {"rev-vdW-DF2": 0.24, "RPBE": 0.17, "BEEF-vdW": 0.21, "r²SCAN+rVV10": 0.24, "range": "0.07 eV, 33% of their mean size"}}, "outward": {"rev-vdW-DF2_zero_point_change_to_the_top_eV": -0.04, "rev-vdW-DF2_prefactor_at_300_°C_per_s": "1.0e+13", "log10_rate_constant_per_s": {"rev-vdW-DF2": [6.6, 7.8, 8.6], "RPBE": [7.4, 8.4, 9.1], "BEEF-vdW": [7.6, 8.6, 9.3], "r²SCAN+rVV10": [5.9, 7.2, 8.1], "range": [1.7, 1.4, 1.2]}}, "top_in_rev-vdW-DF2": {"depth_Å": 2.5, "height_over_the_clean_face's_outermost_atoms_Å": -2.89, "nearest_neighbours_Å": {"Ru": [2.02, 2.02, 2.03, 2.1]}, "bader_charge_e": -0.68, "largest_move_of_a_film_atom_Å": 0.92, "strain_energy_of_the_film_without_its_guests_on_the_structures_mesh_eV": 4.03, "wavenumbers_cm-1": "396 429", "it_and_its_neighbours_Å": "F 0.00 0.00 -2.89; Ru 0.95 1.09 -1.48; Ru -1.52 0.48 -4.14; Ru 0.94 -1.29 -4.13; Ru -1.02 -1.40 -1.71"}, "minima_on_its_two_sides_in_rev-vdW-DF2": {"outer": {"is": "with one of the film's atoms moved by over 1.5 Å", "depth_Å": 2.27, "eV_against_the_top_on_the_structures_mesh": -1.04}, "inner": {"is": "deep", "depth_Å": 2.48, "eV_against_the_top_on_the_structures_mesh": -0.42}}}}, "doubts": ["Some of these results are doubtful; see the notes after them."], "notes_on_the_results": {"doubts": ["The deep state isn't the lowest that was found. A structure with one of the film's atoms moved by over 1.5 Å lies 0.44 eV lower, in rev-vdW-DF2 on the structures' mesh, and such structures weren't sought for themselves."]}, "run_times": ["rev-vdW-DF2 single points on a crystal at several volumes in VASP (2 atoms): 370 s on 16 vCPUs (AMD EPYC).", "RPBE single points on a crystal at several volumes in VASP (2 atoms): 45 s on 16 vCPUs (AMD EPYC).", "BEEF-vdW single points on a crystal at several volumes in VASP (2 atoms): 384 s on 16 vCPUs (AMD EPYC).", "r²SCAN+rVV10 single points on a crystal at several volumes in VASP (2 atoms): 132 s on 16 vCPUs (AMD EPYC).", "a search with the learned potential PET-MAD, 5 runs (60 to 61 atoms): 19 to 1,341 s each on 16 vCPUs (AMD EPYC, Intel Xeon).", "rev-vdW-DF2 relaxation of a slab in VASP, with the learned potential PET-MAD choosing the steps, 13 runs (60 to 61 atoms): 875 to 8,715 s each on 16 vCPUs (AMD EPYC, Intel Xeon).", "rev-vdW-DF2 single point on a slab in VASP, with Bader's charges by critic2, 6 runs (60 to 61 atoms): 770 to 1,469 s each on 16 vCPUs (AMD EPYC, Intel Xeon).", "RPBE, BEEF-vdW and r²SCAN+rVV10 single points on a slab in VASP, 5 runs (60 to 61 atoms): 3,897 to 6,138 s each on 16 vCPUs (AMD EPYC, Intel Xeon).", "rev-vdW-DF2 test for spin in VASP (60 atoms): 2,128 s on 16 vCPUs (Intel Xeon).", "rev-vdW-DF2 test for spin, force constants of a guest, and single point without it in VASP, 4 runs (61 atoms): 2,762 to 6,123 s each on 16 vCPUs (AMD EPYC, Intel Xeon).", "rev-vdW-DF2 search for a saddle in VASP, with the learned potential PET-MAD choosing the steps, 10 runs (61 atoms): 1,628 to 4,361 s each on 16 vCPUs (AMD EPYC, Intel Xeon).", "rev-vdW-DF2 relaxations from a saddle's two sides in VASP, with the learned potential PET-MAD choosing the steps, 3 runs (61 atoms): 3,874 to 4,276 s each on 16 vCPUs (AMD EPYC).", "rev-vdW-DF2 band between two minima in VASP, with the learned potential PET-MAD choosing the steps, 3 runs (61 atoms): 23,321 to 29,061 s each on 32 vCPUs (AMD EPYC, Intel Xeon).", "rev-vdW-DF2 relaxation of a molecule, and its single points in four functionals, in VASP, 2 runs (2 atoms): 132 to 278 s each on 16 vCPUs (AMD EPYC, Intel Xeon)."]}